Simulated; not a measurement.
{"formula": "SrZrCl6", "space_group": "R-3", "property": "effective masses", "method": {"name": "r²SCAN+rVV10 without spin–orbit coupling or phonons, as the bare bands' conductivity masses, averaged over each edge's carriers at 300 K", "program": "The DFT code and BoltzTraP2 26.3.1"}, "notes": ["A carrier's mass is the harmonic mean over directions.", "The distance to the next band is the least at one k-point, among the states within 0.1 eV of the edge.", "Coordinates of k are in the reciprocal axes of the conventional cell.", "The remaining notes are on the crystal's structure and ground state.", "The gap of a halide in r²SCAN+rVV10 is typically 25 to 35% too narrow, by our tests."], "caution": "Some of these results are doubtful; see the notes after them.", "values": {"electron_mass_mₑ": 4.9, "electron_masses_by_direction_mₑ": {"in the ab plane": 4.5, "along c": 6.1}, "electron_density_of_states_mass_mₑ": 8.0, "effective_density_of_conduction_states_at_300_K_per_cm3": 5.6e+20, "conduction_bottom_at": "zone-boundary point k = (0, 0.5, 1)", "distance_to_the_next_conduction_band_eV": 0.01, "hole_mass_mₑ": 7.3, "hole_masses_by_direction_mₑ": {"in the ab plane": 8.4, "along c": 5.7}, "hole_density_of_states_mass_mₑ": 20, "effective_density_of_valence_states_at_300_K_per_cm3": 2.3e+21, "valence_top_at": "near k = (0.29, −0.1, 0.67)", "distance_to_the_next_valence_band_eV": 0.0}, "structure": {"cell": {"a": 6.51, "c": 18.296}, "sites": [["Sr", "3a", 0, 0, 0], ["Zr", "3b", 0, 0, 0.5], ["Cl", "18f", 0.0308, 0.3257, 0.4226]], "relaxed_in": "r²SCAN+rVV10", "starting_structure": "a calculated one from the Alexandria database"}, "ground_state": {"method": "r²SCAN+rVV10", "program": "dft", "energy_above_hull_meV_per_atom": 17, "magnetic_order": "none"}, "notes_on_the_results": {"on_the_method": {"known_error": "We have no test on bands as narrow as its electrons' and holes', whose masses depend strongly on the functional, and whose real carriers often hop as small polarons."}}, "run_times": {"this_property": ["r²SCAN+rVV10 single point with band energies, 2 runs (8 atoms, 50 k-points): 6 s (bands at 1 k-point) and 10 s (bands at 43 k-points) on 4 vCPUs (Intel Xeon).", "r²SCAN+rVV10 single point with band energies, 4 runs (8 atoms, 50 k-points): from 8 s (bands at 296 k-points) to 14 s (bands at 320 k-points) on 16 vCPUs (Intel Xeon), summing to 40 s.", "BoltzTraP2, band interpolation and Boltzmann transport (8 atoms, 10 bands, 564 irreducible k-points): 7 s on 4 vCPUs (AMD EPYC).", "Together these used 12 vCPU-minutes."]}}